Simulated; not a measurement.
{"formula": "ZrSe2", "space_group": "R-3m", "property": "electronic permittivity and Born charges", "method": {"name": "HSE06 perturbation theory, with the ions held, on the structure from r²SCAN+rVV10", "program": "dft", "known_error": "In our tests of HSE06 on 19 crystals without moments, the electronic permittivity was typically 2% from the measured one, and at worst 35% too low."}, "notes": ["The indices and the reflectance, at normal incidence, hold well below the gap and above the vibrations, and the polarisability is by Clausius and Mossotti's relation. A single permittivity is a mean over directions, and the single index and the reflectance follow from the mean electronic permittivity. The principal indices are listed lowest first, and the birefringence is their spread.", "Tensors have x along a and y in the plane of a and b, and a Born tensor is that of the atom at its site's listed position, with a row for each direction of the field.", "The structure's stability wasn't tested in HSE06."], "caution": "Some of these results are doubtful; see the notes after them.", "structure": {"cell": {"a": 3.792, "c": 19.047}, "sites": [["Zr", "3a", 0, 0, 0], ["Se", "6c", 0, 0, 0.2511]], "relaxed_in": "r²SCAN+rVV10", "starting_structure": "a calculated one from the Alexandria database"}, "values": {"electronic_permittivity": 9.04, "refractive_index": 3.01, "principal_refractive_indices": [2.294, 3.306, 3.306], "birefringence": 1.011, "reflectance_below_the_gap": 0.251, "electronic_polarisability_Å3_per_formula_unit": 13.7, "electronic_permittivity_tensor": [[10.9, 0, 0], [0, 10.9, 0], [0, 0, 5.26]], "born_charges_e": [{"site": "Zr", "mean": 5.27, "tensor": [[7.01, 0, 0], [0, 7.01, 0], [0, 0, 1.81]]}, {"site": "Se", "mean": -2.64, "tensor": [[-3.5, 0, 0], [0, -3.5, 0], [0, 0, -0.91]]}]}, "ground_state": {"method": "r²SCAN+rVV10", "program": "dft", "energy_above_hull_meV_per_atom": 10, "magnetic_order": "none"}, "notes_on_the_results": {"notes": ["Where the gap without exact exchange is narrow or closed, as it is here, HSE06's electronic permittivity can be far off.", "The remaining notes are on the crystal's structure and ground state.", "The crystal lies 10 meV per atom above another structure of this formula, one from the Materials Project in space group P-3m1.", "At its size, the gap in r²SCAN+rVV10 is typically 20 to 40% too narrow, by our tests, and can be under half the real one."]}, "run_times": {"this_property": ["HSE06 single point (3 atoms, 108 k-points): 8 s on 16 vCPUs (AMD EPYC).", "HSE06 DFPT permittivity and Born charges with their ground state (3 atoms, 108 k-points, 864-point k-mesh for the field's response in a reduced basis, 2,048-point k-mesh for the sum of the electric susceptibility, 48-point k-mesh for the exact exchange in that response): 6.1 min on 16 vCPUs (AMD EPYC).", "Together these used 1.7 vCPU-hours."]}}